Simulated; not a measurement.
{"formula": "CuV3O8", "space_group": "Cm", "property": "phonon spectrum", "method": {"name": "harmonic phonons by finite displacements in r²SCAN", "program": "Our DFT code for the forces and phonopy 4.13 for the interpolation, with our own scripts for the force constants and sums", "known_error": "In our tests of r²SCAN, 11 of 136 crystals with a measured structure had an imaginary mode, and in 7 crystals whose lowest mode was at 20i to 73i cm⁻¹, VASP's lay within 9 cm⁻¹ of it."}, "notes": ["The force constants are from frozen waves at 6 distinct wavevectors, on a superlattice that is at least 6 Å across. The softest waves were calculated again with more k-points.", "The electrons are smeared by 0.15 eV, which weakens any anomaly that comes from the Fermi surface.", "The zone's boundary is listed only where a wave doubles the cell.", "The forces are those of its calculated ferrimagnetic order at 0 K.", "The k-points can move a metal's low modes far: in our tests a denser mesh raised one by half in one metal, and made a large imaginary one real in another.", "The spectrum is that of this magnetic state, and weak moments that the real metal lacks could hide an instability.", "A negative frequency is an imaginary one.", "Wavevectors q are in the reciprocal axes of the conventional cell.", "The remaining notes are on the crystal's structure and ground state.", "r²SCAN binds monovalent Cu in oxides too weakly against divalent Cu and the metal, by about 0.1 eV for each Cu atom in our test against measurement. So it makes Cu₂O unstable against CuO and Cu, though the real one is stable.", "Without a U, r²SCAN can turn an insulating oxide or halide with moments into a metal.", "r²SCAN can give a metal moments that are too large, or that the real one lacks, and can choose the wrong order."], "caution": "Some of these results are doubtful; see the notes after them.", "values": {"has_imaginary_modes": true, "most_imaginary_frequency_cm-1": -17, "most_imaginary_at": "q = (1/2, 1/2, 0)", "highest_frequency_cm-1": 990, "optical_frequencies_at_gamma_cm-1": [66, 89, 113, 116, 117, 176, 181, 191, 196, 227, 243, 247, 269, 293, 316, 318, 339, 340, 356, 372, 393, 417, 443, 530, 537, 550, 590, 712, 740, 797, 943, 975, 990], "frequencies_at_zone_boundary_cm-1": {"q = (1/2, 1/2, 0)": [-17, 35, 89, 108, 118, 123, 132, 147, 167, 190, 205, 220, 228, 260, 275, 286, 310, 321, 336, 345, 363, 378, 405, 428, 446, 481, 486, 525, 545, 636, 694, 748, 817, 918, 963, 972], "q = (1/2, 1/2, 1/2)": [20, 65, 90, 107, 109, 132, 143, 151, 161, 187, 203, 217, 228, 236, 272, 290, 306, 320, 343, 355, 371, 375, 400, 430, 445, 480, 488, 525, 544, 629, 691, 750, 823, 920, 962, 971], "q = (0, 0, 1/2)": [45, 55, 68, 70, 72, 100, 117, 119, 148, 162, 192, 216, 228, 236, 262, 275, 290, 311, 312, 342, 342, 347, 377, 381, 421, 454, 530, 537, 551, 590, 712, 732, 804, 939, 971, 990], "q = (1, 0, 0)": [65, 67, 84, 94, 105, 109, 124, 167, 173, 185, 198, 207, 228, 249, 250, 261, 275, 295, 307, 331, 348, 366, 383, 397, 413, 460, 530, 536, 546, 591, 711, 734, 798, 918, 979, 987], "q = (1, 0, 1/2)": [69, 73, 80, 85, 103, 113, 125, 168, 172, 185, 193, 202, 229, 241, 242, 265, 279, 295, 319, 327, 342, 361, 384, 400, 418, 459, 530, 534, 546, 591, 711, 738, 801, 926, 980, 982]}, "dispersion_cm-1": {"(ζ, 0, 0)": {"ζ = 0": [0, 0, 0, 66, 89, 113, 116, 117, 176, 181, 191, 196, 227, 243, 247, 269, 293, 316, 318, 339, 340, 356, 372, 393, 417, 443, 530, 537, 550, 590, 712, 740, 797, 943, 975, 990], "ζ = 1/2*": [40, 45, 75, 84, 101, 113, 119, 130, 175, 176, 187, 201, 233, 251, 252, 276, 294, 305, 311, 321, 345, 361, 375, 399, 410, 453, 530, 537, 547, 590, 711, 737, 798, 931, 977, 989], "ζ = 1": [65, 67, 84, 94, 105, 109, 124, 167, 173, 185, 198, 207, 228, 249, 250, 261, 275, 295, 307, 331, 348, 366, 383, 397, 413, 460, 530, 536, 546, 591, 711, 734, 798, 918, 979, 987]}, "(0, ζ, 0)": {"ζ = 0": [0, 0, 0, 66, 89, 113, 116, 117, 176, 181, 191, 196, 227, 243, 247, 269, 293, 316, 318, 339, 340, 356, 372, 393, 417, 443, 530, 537, 550, 590, 712, 740, 797, 943, 975, 990], "ζ = 1/2*": [-56, 26, 94, 106, 112, 117, 133, 155, 173, 198, 201, 214, 225, 269, 272, 297, 309, 323, 332, 345, 359, 375, 404, 430, 446, 483, 489, 522, 546, 635, 694, 748, 817, 918, 963, 972], "ζ = 7/12*": [-66, 17, 93, 94, 112, 123, 138, 157, 179, 187, 197, 216, 218, 268, 276, 299, 315, 335, 337, 347, 360, 386, 409, 434, 439, 474, 490, 518, 542, 629, 692, 745, 814, 916, 965, 973], "ζ = 1": [65, 67, 84, 94, 105, 109, 124, 167, 173, 185, 198, 207, 228, 249, 250, 261, 275, 295, 307, 331, 348, 366, 383, 397, 413, 460, 530, 536, 546, 591, 711, 734, 798, 918, 979, 987]}, "(0, 0, ζ)": {"ζ = 0": [0, 0, 0, 66, 89, 113, 116, 117, 176, 181, 191, 196, 227, 243, 247, 269, 293, 316, 318, 339, 340, 356, 372, 393, 417, 443, 530, 537, 550, 590, 712, 740, 797, 943, 975, 990], "ζ = 1/24*": [-5, 6, 10, 66, 89, 113, 116, 117, 176, 181, 191, 196, 227, 242, 247, 269, 293, 315, 318, 339, 340, 356, 372, 393, 417, 443, 530, 537, 550, 590, 712, 740, 797, 943, 975, 990], "ζ = 1/4*": [31, 32, 45, 67, 84, 107, 117, 119, 164, 169, 192, 207, 228, 238, 256, 272, 292, 314, 314, 341, 341, 351, 376, 386, 419, 450, 530, 537, 550, 590, 712, 736, 800, 941, 973, 990], "ζ = 1/2": [45, 55, 68, 70, 72, 100, 117, 119, 148, 162, 192, 216, 228, 236, 262, 275, 290, 311, 312, 342, 342, 347, 377, 381, 421, 454, 530, 537, 551, 590, 712, 732, 804, 939, 971, 990]}}, "density_of_states": {"bin_width_cm-1": 50, "percent_of_modes": [2, 6, 10, 8, 9, 8, 9, 10, 6, 4, 5, 3, 1, 2, 4, 0, 2, 0, 3, 6], "percent_imaginary": 2.2}, "mean_frequency_cm-1": null, "zero_point_energy_meV_per_atom": null, "vibrational_entropy_J_per_K_mol_atoms": null, "isochoric_heat_capacity_J_per_K_mol_atoms": null}, "structure": {"cell": {"a": 12.062, "b": 3.422, "c": 7.543, "beta": 108.13}, "sites": [["Cu", "2a", 0, 0, 0], ["V", "2a", 0.0827, 0, 0.5011], ["V", "2a", 0.2924, 0, 0.0593], ["V", "2a", 0.3893, 0, 0.6026], ["O", "2a", 0.0568, 0, 0.2787], ["O", "2a", 0.1499, 0, 0.9669], ["O", "2a", 0.2465, 0, 0.5872], ["O", "2a", 0.3238, 0, 0.2843], ["O", "2a", 0.4512, 0, 0.8341], ["O", "2a", 0.575, 0, 0.5771], ["O", "2a", 0.8383, 0, 1.0063], ["O", "2a", 0.9255, 0, 0.5484]], "relaxed_in": "r²SCAN", "starting_structure": "a calculated one from the Materials Project"}, "ground_state": {"method": "r²SCAN", "program": "our DFT code", "energy_above_hull_meV_per_atom": 53, "magnetic_order": "ferrimagnetic", "kind_of_order_is_decided_in_this_method": false}, "notes_on_the_results": {"notes": ["There are imaginary modes at 1 of the 6 wavevectors that were calculated. The lowest calculated mode is 17i cm⁻¹ at q = (1/2, 1/2, 0). It has 37% of its kinetic energy on Cu, 35% on O and 28% on V. So in r²SCAN the crystal would distort at 0 K, but that functional can invent such a mode in a magnetic metal. In our test it gave a stable ferromagnet (hcp Co) a mode of about 250i cm⁻¹ in two codes, where PBEsol has a real one at 266 cm⁻¹. The interpolation between the waves goes down to 65i cm⁻¹, which may be its own error.", "The sums over the modes don't count as values, since they need every mode to be real. With every imaginary mode, which is 2.2% of all, taken as a real one of the same size, the sums over the zone give a mean frequency of 378 cm⁻¹, a zero-point energy of 70.2 meV per atom, and at 298 K an entropy of 20.9 and a heat capacity of 18.6 J/(K·mol of atoms). The lowest gap in the spectrum runs from 636 to 683 cm⁻¹.", "It's calculated as a metal, without LO–TO splitting, so if the real crystal has a gap, the top of each band of modes may be too low.", "The dispersion's lines are in the reciprocal axes of the conventional cell, and run from Γ up to the wave that doubles the primitive cell. A point with * is interpolated, which is least sure for the lowest branches, and can make a real mode imaginary. On a superlattice under 10 Å across, a low mode with * can be off by half or more, as one was in our test of HfVGe. A mode with * that lies below the lowest calculated one may be the interpolation's own error. Here the interpolation may well make the lowest modes too soft.", "The remaining notes are on the crystal's structure and ground state.", "The crystal's relaxation moved far from the starting structure.", "Another structure of this formula, one from OQMD in space group C2/m, lies 13 meV per atom below the crystal.", "The magnetic order is undecided, since the lowest states are too close to rank with confidence."]}, "run_times": {"this_property": ["Our DFT code, r²SCAN single point, 290 runs (spin-polarised): from 30 s (12 atoms, 384 k-points) to 6.2 min (24 atoms, 480 k-points) on 16 vCPUs, summing to 9.6 h.", "phonopy, phonon spectrum and thermal properties from given force constants (12 atoms): 2 s on 4 vCPUs (AMD EPYC).", "phonopy, phonon density of states from given force constants (12 atoms): 2 s on 4 vCPUs (AMD EPYC).", "phonopy, phonon dispersion from given force constants (12 atoms): 2 s on 4 vCPUs (AMD EPYC).", "Together these used 153 vCPU-hours."]}}